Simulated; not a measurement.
{"title": "Infrared bands before and after a step. Later ligand exchange, on amorphous InGaZnO₄ with 6.9 OH per nm²: first SiH₂(NHtBu)₂ binds at O–H and loses NHtBu as tBuNH₂; and in this step the grafted group loses NHtBu as tBuNH₂ to another O–H", "sort": "later ligand exchange", "process": "Steps of this sort occur in a precursor's half-cycle of atomic layer deposition. These molecules and this surface are one of many combinations that were calculated for comparison, and need not be a working process.", "equation": "O–H* + O–SiH₂(NHtBu)* → (O)₂SiH₂* + tBuNH₂", "notation": "A star marks what is bound to the surface. The atoms before a grafted atom count the surface's hydrogens that its ligands have taken, and it may be bonded to more. NHtBu is tert-butylamido.", "surface": "amorphous InGaZnO₄ with 6.9 OH per nm², carrying the product of O–H* + SiH₂(NHtBu)₂ → O–SiH₂(NHtBu)* + tBuNH₂. Its Si atom is bonded to one O of the face's own", "molecules": ["SiH₂(NHtBu)₂, bis(tert-butylamino)silane (BTBAS)", "tBuNH₂, tert-butylamine"], "series": [{"series": "on several surfaces: first SiH₂(NHtBu)₂ binds at X–H and loses NHtBu as tBuNH₂; and in this step the grafted group loses NHtBu as tBuNH₂ to another X–H", "what_changes": "the surface", "here": "amorphous InGaZnO₄ with 6.9 OH per nm²"}, {"series": "on amorphous InGaZnO₄ with 6.9 OH per nm²: first SiH₂L₂ binds at O–H and loses L as HL; and in this step the grafted group loses L as HL to another O–H", "what_changes": "the ligand L", "here": "NHtBu"}, {"series": "on amorphous InGaZnO₄ with 6.9 OH per nm²: SiH₂(NHtBu)₂ loses one NHtBu after another, the first as it arrives from the gas", "what_changes": "the number of ligands already lost", "here": 1}], "method": {"structures": "The slab was cut from a glass that the learned potential PET-MAD-S 1.6 quenched from the melt, and that r²SCAN+rVV10 relaxed to zero stress. Its lower part is held, and carries three split water molecules. That potential placed the water, and annealed the slab, and r²SCAN+rVV10 then chose among several forms. This is one patch of 1.2 nm² of one glass, whose sites differ from each other and from other patches'. A learned potential (or in a few steps a rule) proposed the step's product, and r²SCAN+rVV10 in our DFT code relaxed it and the surface before the step. Lower forms may exist. The periodic cell is 10.83 by 10.76 Å at 88°, with about 10 Å of vacuum along z. For this record each method relaxed all but the 49 held atoms again, in that same cell, by our quasi-Newton optimiser on VASP's forces, to 0.015 eV/Å unless a doubt says otherwise.", "dft": "Plane-wave PAW DFT in VASP 6.6.1, with a cutoff of 520 eV, the Γ point alone, Gaussian smearing of 0.01 eV, a dipole correction, and no spin unless a note says so. A value is r²SCAN+rVV10's unless it names another method.", "vibrations": "Each method's force constants are from central differences of its forces, at ±0.03 Å, or ±0.015 Å for an H on C, N, O, F or another H. Only the atoms whose positions are listed move: the added and the reacting groups, some other groups whose bond to H the step stretches, shortens or turns, and some of the atoms that hold them. The others are held in place, and atoms that a translation of the slab relates share their constants.", "bands": "A band gathers nearby modes with one assignment, and gives their summed intensity and their mean wavenumber, weighted by the intensities of r²SCAN+rVV10's modes. Another method's modes, and those with every moving H replaced by D, are matched by overlap, and left out where that is poor. Modes under 300 cm⁻¹ aren't given, nor the slab's own, nor most that are dark because like groups move out of phase. A band's coupling is the kinetic energy that the held neighbours would have as free masses, as a share of its own. It's stated from 4%, where the band is less sure, and the band is left out from 8%, or from 30% for a ligand's own motion. Some that are given still lie among the slab's own phonons, and would mix with them.", "assignments": "Our code makes the assignments, by each bond's share of the potential energy and the bends' kinetic energies. Shares are rough for bends, and for bonds in a ring or a bridge, so a name with a share under half is unsure too. “On” lists a group's bonded neighbours, and a dash says nothing of a bond's order. Symmetric and antisymmetric compare a bridge's bonds to like atoms, and otherwise the like bonds of the atom that is named first. A skeletal bend changes the directions of the named atom's bonds to heavy atoms. Its share is scaled down above 1100 cm⁻¹, where such motion is mostly recoil. A group is called hydrogen-bonded if its H points towards a C, N, O or F within 2.2 Å, and weakly so within 2.6 Å. Those limits are 2.3 and 2.9 Å for a heavier chalcogen or halogen, and 1.8 and 2.05 Å for a hydride. A force constant is the Cartesian one between the bond's two atoms, along the bond, and not a valence one.", "intensities": "An intensity is the usual double-harmonic one, per mole of cells, for only the named directions of the field. The normal one is from the slope of the whole cell's dipole, so it includes the slab's screening, and is that for a field in the vacuum. That slope is found from the forces in fields of ±0.1 V/Å in PBEsol, and otherwise from the displacements. The in-plane one sums both directions, from PBEsol's Born charges by perturbation theory, with no dipole correction. These are rough on so few k-points, and what their sum misses zero by is taken off the slab's own heavy atoms. ", "anharmonicity": "“With anharmonicity” is an estimate for stretches of H, which takes each bond as a Morse oscillator whose exponent is from DFT's forces at ±0.06 Å, with one exponent for all of a carbon's H. It's rough for hydrogen-bonded groups."}, "known_errors": ["Against 27 measured bands of groups on oxides and nitrides, mostly as powders or films, r²SCAN+rVV10's wavenumbers (with anharmonicity for stretches of H, and otherwise harmonic) are a median 1.5% off, or 27 cm⁻¹, with 11 too high. 25 are within 6%, and the worst is 9% off. Of 24 differences of 20 cm⁻¹ or more between like bands, 19 have the right sign, and their median error is 60%. 2 more measured bands couldn't be matched with a calculated one. 1 hadn't finished, and couldn't turn the verdict. That missed our marks, which were a median of 2.5%, nine in ten within 6%, four signs in five, and differences to 50%.", "Intensities weren't checked on surfaces. In 21 measured bands of 8 small gases, r²SCAN+rVV10's are a median 18% off, and lie between 0.7 and 1.6 times the measured ones, which are themselves unsure by 10 to 20%.", "The former's intensities of over 10 km/mol changed by a median of under 1% (at most 87%).", "The former's intensities of over 10 km/mol changed by a median 3% (at most 25%).", "Wavenumbers are unscaled, and are for this one structure at rest, with its periodic images moving in phase. Overtones, Fermi resonances, line widths, temperature, other conformers and sites, and coupling to groups that are held are all left out."], "before_the_step": {"moving_atoms": "Ga₂SiC₄H₁₆NO₅", "modes_given": "59 of 87", "bands": [{"assignment": "O–H stretch of weakly hydrogen-bonded OH on Ga", "at": "O97", "modes": 1, "harmonic_per_cm": {"r²SCAN+rVV10": 3817, "rev-vdW-DF2": 3683, "PBEsol": 3683}, "with_anharmonicity_per_cm": 3630, "harmonic_with_D_per_cm": 2778, "bond_Å": {"r²SCAN+rVV10": 0.961, "rev-vdW-DF2": 0.972, "PBEsol": 0.973}, "force_constant_eV_per_Å2": 50.0, "hydrogen_bond": "2.43 Å from H to C"}, {"assignment": "O–H stretch of hydrogen-bonded OH on two Zn", "at": "O61", "modes": 1, "harmonic_per_cm": {"r²SCAN+rVV10": 3671, "rev-vdW-DF2": 3473, "PBEsol": 3456}, "with_anharmonicity_per_cm": 3474, "harmonic_with_D_per_cm": 2672, "bond_Å": {"r²SCAN+rVV10": 0.97, "rev-vdW-DF2": 0.984, "PBEsol": 0.987}, "force_constant_eV_per_Å2": 46.3, "hydrogen_bond": "2.20 Å from H to O"}, {"assignment": "O–H stretch of hydrogen-bonded OH on In and Zn", "at": "O100", "modes": 1, "harmonic_per_cm": {"r²SCAN+rVV10": 3653, "rev-vdW-DF2": 3484, "PBEsol": 3433}, "with_anharmonicity_per_cm": 3449, "harmonic_with_D_per_cm": 2660, "bond_Å": {"r²SCAN+rVV10": 0.97, "rev-vdW-DF2": 0.983, "PBEsol": 0.987}, "force_constant_eV_per_Å2": 46.3, "hydrogen_bond": "2.07 Å from H to O"}, {"assignment": "N–H stretch of hydrogen-bonded NH on C and Si", "at": "N112", "modes": 1, "harmonic_per_cm": {"r²SCAN+rVV10": 3323, "rev-vdW-DF2": 3213, "PBEsol": 3221}, "with_anharmonicity_per_cm": 3138, "harmonic_with_D_per_cm": 2429, "normal_intensity_km_per_mol": {"r²SCAN+rVV10": 82, "rev-vdW-DF2": 60, "PBEsol": 37}, "in_plane_intensity_km_per_mol": {"PBEsol": 39}, "bond_Å": {"r²SCAN+rVV10": 1.025, "rev-vdW-DF2": 1.035, "PBEsol": 1.038}, "force_constant_eV_per_Å2": 36.6, "hydrogen_bond": "2.00 Å from H to O"}, {"assignment": "O–H stretch of hydrogen-bonded OH on Ga and In", "at": "O76", "modes": 1, "harmonic_per_cm": {"r²SCAN+rVV10": 3205, "rev-vdW-DF2": 3005, "PBEsol": 2741}, "with_anharmonicity_per_cm": 2923, "harmonic_with_D_per_cm": 2339, "bond_Å": {"r²SCAN+rVV10": 0.991, "rev-vdW-DF2": 1.007, "PBEsol": 1.025}, "force_constant_eV_per_Å2": 36.2, "hydrogen_bond": "1.88 Å from H to N"}, {"assignment": "antisymmetric C–H stretch of CH₃ on C", "at": "C108 C110 C111", "modes": 6, "harmonic_per_cm": {"r²SCAN+rVV10": 3086, "rev-vdW-DF2": 3000, "PBEsol": 3023}, "range_per_cm": [3059, 3104], "by_field_per_cm": {"normal": 3074, "in_plane": 3094}, "with_anharmonicity_per_cm": 2956, "harmonic_with_D_per_cm": 2285, "normal_intensity_km_per_mol": {"r²SCAN+rVV10": 40, "rev-vdW-DF2": 81, "PBEsol": 30}, "in_plane_intensity_km_per_mol": {"PBEsol": 61}, "bond_Å": {"r²SCAN+rVV10": 1.094, "rev-vdW-DF2": 1.103, "PBEsol": 1.104}, "force_constant_eV_per_Å2": 29.6}, {"assignment": "symmetric C–H stretch of CH₃ on C", "at": "C108 C110 C111", "modes": 3, "harmonic_per_cm": {"r²SCAN+rVV10": 2993, "rev-vdW-DF2": 2917, "PBEsol": 2933}, "range_per_cm": [2981, 3021], "by_field_per_cm": {"normal": 3014, "in_plane": 2989}, "with_anharmonicity_per_cm": 2863, "harmonic_with_D_per_cm": 2151, "normal_intensity_km_per_mol": {"r²SCAN+rVV10": 11, "rev-vdW-DF2": 9.2, "PBEsol": 8.4}, "in_plane_intensity_km_per_mol": {"PBEsol": 53}, "bond_Å": {"r²SCAN+rVV10": 1.095, "rev-vdW-DF2": 1.104, "PBEsol": 1.105}, "force_constant_eV_per_Å2": 29.3}, {"assignment": "Si–H stretch of SiH₂ on N and O", "at": "Si105", "modes": 1, "harmonic_per_cm": {"r²SCAN+rVV10": 2243, "rev-vdW-DF2": 2183, "PBEsol": 2176}, "with_anharmonicity_per_cm": 2167, "harmonic_with_D_per_cm": 1614, "normal_intensity_km_per_mol": {"r²SCAN+rVV10": 31, "rev-vdW-DF2": 30, "PBEsol": 24}, "in_plane_intensity_km_per_mol": {"PBEsol": 53}, "bond_Å": {"r²SCAN+rVV10": 1.477, "rev-vdW-DF2": 1.487, "PBEsol": 1.492}, "force_constant_eV_per_Å2": 16.8}, {"assignment": "Si–H stretch of SiH₂ on N and O", "at": "Si105", "modes": 1, "harmonic_per_cm": {"r²SCAN+rVV10": 2156, "rev-vdW-DF2": 2105, "PBEsol": 2106}, "with_anharmonicity_per_cm": 2077, "harmonic_with_D_per_cm": 1548, "normal_intensity_km_per_mol": {"r²SCAN+rVV10": 34, "rev-vdW-DF2": 26, "PBEsol": 23}, "in_plane_intensity_km_per_mol": {"PBEsol": 20}, "bond_Å": {"r²SCAN+rVV10": 1.493, "rev-vdW-DF2": 1.501, "PBEsol": 1.504}, "force_constant_eV_per_Å2": 15.3}, {"assignment": "antisymmetric deformation of CH₃ on C", "at": "C108 C110 C111", "modes": 6, "harmonic_per_cm": {"r²SCAN+rVV10": 1491, "rev-vdW-DF2": 1448, "PBEsol": 1424}, "range_per_cm": [1461, 1505], "by_field_per_cm": {"normal": 1499, "in_plane": 1485}, "harmonic_with_D_per_cm": 1063, "normal_intensity_km_per_mol": {"r²SCAN+rVV10": 11, "rev-vdW-DF2": 11, "PBEsol": 12}, "in_plane_intensity_km_per_mol": {"PBEsol": 14}}, {"assignment": "bend of NH on C and Si", "at": "N112", "share_percent": 52, "mixed_with": "antisymmetric deformation of CH₃ on C (32%)", "modes": 1, "harmonic_per_cm": {"r²SCAN+rVV10": 1437, "rev-vdW-DF2": 1396, "PBEsol": 1364}, "normal_intensity_km_per_mol": {"r²SCAN+rVV10": 0.1, "rev-vdW-DF2": 0.2, "PBEsol": 0.2}}, {"assignment": "umbrella of CH₃ on C", "at": "C108 C110 C111", "modes": 3, "harmonic_per_cm": {"r²SCAN+rVV10": 1389, "rev-vdW-DF2": 1356, "PBEsol": 1330}, "range_per_cm": [1377, 1406], "by_field_per_cm": {"normal": 1385, "in_plane": 1391}, "harmonic_with_D_per_cm": 1078, "normal_intensity_km_per_mol": {"r²SCAN+rVV10": 12, "rev-vdW-DF2": 11, "PBEsol": 17}, "in_plane_intensity_km_per_mol": {"PBEsol": 70}}, {"assignment": "rock of CH₃ on C", "at": "C108 C111", "share_percent": 42, "mixed_with": "C–C stretch of CH₃ on C (18%)", "modes": 1, "harmonic_per_cm": {"r²SCAN+rVV10": 1219, "rev-vdW-DF2": 1187, "PBEsol": 1181}, "normal_intensity_km_per_mol": {"r²SCAN+rVV10": 0.2, "rev-vdW-DF2": 0.1, "PBEsol": 0.1}, "in_plane_intensity_km_per_mol": {"PBEsol": 25}}, {"assignment": "bend of OH on Ga and In", "at": "O76", "share_percent": 80, "modes": 1, "harmonic_per_cm": {"r²SCAN+rVV10": 1148, "rev-vdW-DF2": 1153}, "harmonic_with_D_per_cm": 852}, {"assignment": "rock of CH₃ on C", "at": "C108 C110 C111", "share_percent": 79, "modes": 2, "harmonic_per_cm": {"r²SCAN+rVV10": 1057, "rev-vdW-DF2": 1026, "PBEsol": 1014}, "range_per_cm": [1047, 1059], "harmonic_with_D_per_cm": 834, "normal_intensity_km_per_mol": {"r²SCAN+rVV10": 1.6, "rev-vdW-DF2": 1.4, "PBEsol": 1.5}, "in_plane_intensity_km_per_mol": {"PBEsol": 24}}, {"assignment": "C–N stretch of NH on C and Si", "at": "N112", "share_percent": 39, "mixed_with": "rock of CH₃ on C (19%); Si–N stretch of NH on C and Si (19%)", "modes": 1, "harmonic_per_cm": {"r²SCAN+rVV10": 1012, "rev-vdW-DF2": 977, "PBEsol": 979}, "bond_Å": {"r²SCAN+rVV10": 1.481, "rev-vdW-DF2": 1.488, "PBEsol": 1.483}, "force_constant_eV_per_Å2": 15.1}, {"assignment": "Si–O stretch of O on Ga and Si", "at": "O66", "share_percent": 72, "mixed_with": "Ga–O stretch of O on Ga and Si (18%)", "modes": 1, "harmonic_per_cm": {"r²SCAN+rVV10": 984, "rev-vdW-DF2": 939, "PBEsol": 957}, "harmonic_with_D_per_cm": 981, "bond_Å": {"r²SCAN+rVV10": 1.622, "rev-vdW-DF2": 1.639, "PBEsol": 1.632}, "force_constant_eV_per_Å2": 27.9}, {"assignment": "scissor of SiH₂ on N and O", "at": "Si105", "modes": 1, "harmonic_per_cm": {"r²SCAN+rVV10": 955, "rev-vdW-DF2": 921, "PBEsol": 897}, "harmonic_with_D_per_cm": 702, "normal_intensity_km_per_mol": {"r²SCAN+rVV10": 0.1, "rev-vdW-DF2": 0.3, "PBEsol": 0.8}}, {"assignment": "rock of CH₃ on C", "at": "C108 C110 C111", "share_percent": 70, "mixed_with": "C–C stretch of CH₃ on C (20%)", "modes": 2, "harmonic_per_cm": {"r²SCAN+rVV10": 940, "rev-vdW-DF2": 913, "PBEsol": 906}, "range_per_cm": [938, 966], "harmonic_with_D_per_cm": 753, "normal_intensity_km_per_mol": {"r²SCAN+rVV10": 0.2, "rev-vdW-DF2": 1.7, "PBEsol": 1.1}, "in_plane_intensity_km_per_mol": {"PBEsol": 34}}, {"assignment": "C–C stretch of CH₃ on C", "at": "C108 C111", "share_percent": 46, "mixed_with": "rock of CH₃ on C (43%)", "modes": 1, "harmonic_per_cm": {"r²SCAN+rVV10": 919, "rev-vdW-DF2": 894, "PBEsol": 888}, "normal_intensity_km_per_mol": {"r²SCAN+rVV10": 0.1, "rev-vdW-DF2": 0.0, "PBEsol": 2.4}, "in_plane_intensity_km_per_mol": {"PBEsol": 55}, "bond_Å": {"r²SCAN+rVV10": 1.532, "rev-vdW-DF2": 1.537, "PBEsol": 1.529}, "force_constant_eV_per_Å2": 16.3}, {"assignment": "wag of SiH₂ on N and O", "at": "Si105", "share_percent": 77, "modes": 1, "harmonic_per_cm": {"r²SCAN+rVV10": 916, "rev-vdW-DF2": 883, "PBEsol": 871}, "normal_intensity_km_per_mol": {"r²SCAN+rVV10": 1.6, "rev-vdW-DF2": 1.5, "PBEsol": 0.5}}, {"assignment": "bend of OH on two Zn", "at": "O61", "share_percent": 66, "mixed_with": "bend of OH on Ga (25%)", "modes": 1, "harmonic_per_cm": {"r²SCAN+rVV10": 883, "rev-vdW-DF2": 901, "PBEsol": 916}, "harmonic_with_D_per_cm": 655, "normal_intensity_km_per_mol": {"r²SCAN+rVV10": 1.1, "rev-vdW-DF2": 1.3, "PBEsol": 0.0}}, {"assignment": "bend of OH on In and Zn", "at": "O100", "modes": 1, "harmonic_per_cm": {"r²SCAN+rVV10": 879, "rev-vdW-DF2": 878, "PBEsol": 896}, "harmonic_with_D_per_cm": 647, "normal_intensity_km_per_mol": {"r²SCAN+rVV10": 0.9, "rev-vdW-DF2": 0.1, "PBEsol": 0.0}}, {"assignment": "bend of NH on C and Si", "at": "N112", "share_percent": 62, "modes": 1, "harmonic_per_cm": {"r²SCAN+rVV10": 873, "rev-vdW-DF2": 859}, "normal_intensity_km_per_mol": {"r²SCAN+rVV10": 0.0, "rev-vdW-DF2": 0.8}}, {"assignment": "bend of OH on Ga", "at": "O97", "share_percent": 32, "modes": 2, "harmonic_per_cm": {"r²SCAN+rVV10": 825, "rev-vdW-DF2": 812, "PBEsol": 823}, "range_per_cm": [824, 829]}, {"assignment": "twist of SiH₂ on N and O", "at": "Si105", "share_percent": 46, "mixed_with": "C–C stretch of CH₃ on C (32%)", "modes": 1, "harmonic_per_cm": {"r²SCAN+rVV10": 810, "rev-vdW-DF2": 782, "PBEsol": 781}, "normal_intensity_km_per_mol": {"r²SCAN+rVV10": 0.5, "rev-vdW-DF2": 0.0, "PBEsol": 0.0}}, {"assignment": "C–C stretch of CH₃ on C", "at": "C108 C110 C111", "share_percent": 24, "mixed_with": "skeletal bend at SiH₂ on N and O (22%); bend of OH on Ga and In (15%)", "modes": 1, "harmonic_per_cm": {"r²SCAN+rVV10": 740, "rev-vdW-DF2": 724, "PBEsol": 745}, "bond_Å": {"r²SCAN+rVV10": 1.529, "rev-vdW-DF2": 1.535, "PBEsol": 1.527}, "force_constant_eV_per_Å2": 16.8}, {"assignment": "bend of OH on two Zn", "at": "O61", "coupling_percent": 6, "modes": 1, "harmonic_per_cm": {"r²SCAN+rVV10": 717, "rev-vdW-DF2": 740, "PBEsol": 747}, "harmonic_with_D_per_cm": 526}, {"assignment": "bend of OH on Ga and In", "at": "O76", "share_percent": 48, "mixed_with": "bend of NH on C and Si (22%)", "modes": 1, "harmonic_per_cm": {"r²SCAN+rVV10": 678, "rev-vdW-DF2": 669, "PBEsol": 682}}, {"assignment": "bend of OH on In and Zn", "at": "O100", "share_percent": 77, "coupling_percent": 5, "modes": 1, "harmonic_per_cm": {"r²SCAN+rVV10": 628, "rev-vdW-DF2": 653, "PBEsol": 700}, "harmonic_with_D_per_cm": 466}, {"assignment": "Ga–O stretch of OH on Ga", "at": "O97", "share_percent": 76, "modes": 1, "harmonic_per_cm": {"r²SCAN+rVV10": 619, "rev-vdW-DF2": 586, "PBEsol": 593}, "bond_Å": {"r²SCAN+rVV10": 1.822, "rev-vdW-DF2": 1.838, "PBEsol": 1.828}, "force_constant_eV_per_Å2": 16.5}, {"assignment": "Si–N stretch of NH on C and Si", "at": "N112", "share_percent": 19, "mixed_with": "rock of SiH₂ on N and O (18%)", "modes": 1, "harmonic_per_cm": {"r²SCAN+rVV10": 617, "rev-vdW-DF2": 597, "PBEsol": 589}, "normal_intensity_km_per_mol": {"r²SCAN+rVV10": 1.4, "rev-vdW-DF2": 4.9, "PBEsol": 1.5}, "bond_Å": {"r²SCAN+rVV10": 1.742, "rev-vdW-DF2": 1.758, "PBEsol": 1.761}, "force_constant_eV_per_Å2": 18.2}, {"assignment": "Ga–O stretch of O on Ga and Si", "at": "O66", "share_percent": 60, "modes": 1, "harmonic_per_cm": {"r²SCAN+rVV10": 534, "rev-vdW-DF2": 516, "PBEsol": 517}, "normal_intensity_km_per_mol": {"r²SCAN+rVV10": 0.9, "rev-vdW-DF2": 1.5, "PBEsol": 0.8}, "bond_Å": {"r²SCAN+rVV10": 1.795, "rev-vdW-DF2": 1.805, "PBEsol": 1.799}, "force_constant_eV_per_Å2": 17.7}, {"assignment": "skeletal bend at SiH₂ on N and O", "at": "Si105", "share_percent": 32, "mixed_with": "skeletal bend at C on three C and N (31%); rock of CH₃ on C (16%)", "modes": 1, "harmonic_per_cm": {"r²SCAN+rVV10": 506, "rev-vdW-DF2": 495, "PBEsol": 496}, "harmonic_with_D_per_cm": 445, "normal_intensity_km_per_mol": {"r²SCAN+rVV10": 1.5, "rev-vdW-DF2": 1.5, "PBEsol": 0.8}}, {"assignment": "skeletal bend at C on three C and N", "at": "C109", "share_percent": 38, "mixed_with": "rock of CH₃ on C (24%)", "modes": 1, "harmonic_per_cm": {"r²SCAN+rVV10": 462, "rev-vdW-DF2": 446, "PBEsol": 437}, "harmonic_with_D_per_cm": 390, "normal_intensity_km_per_mol": {"r²SCAN+rVV10": 0.0, "rev-vdW-DF2": 0.0, "PBEsol": 0.0}}, {"assignment": "skeletal bend at C on three C and N", "at": "C109", "share_percent": 46, "mixed_with": "rock of CH₃ on C (18%)", "modes": 1, "harmonic_per_cm": {"r²SCAN+rVV10": 402, "rev-vdW-DF2": 390, "PBEsol": 377}, "harmonic_with_D_per_cm": 341, "normal_intensity_km_per_mol": {"r²SCAN+rVV10": 0.0, "rev-vdW-DF2": 0.0, "PBEsol": 0.0}}, {"assignment": "skeletal bend at OH on Ga and In", "at": "O76", "share_percent": 23, "mixed_with": "skeletal bend at C on three C and N (22%); In–O stretch of OH on Ga and In (22%)", "coupling_percent": 5, "modes": 1, "harmonic_per_cm": {"r²SCAN+rVV10": 365, "rev-vdW-DF2": 354, "PBEsol": 348}, "harmonic_with_D_per_cm": 317, "normal_intensity_km_per_mol": {"r²SCAN+rVV10": 0.0, "rev-vdW-DF2": 0.0, "PBEsol": 0.0}}, {"assignment": "skeletal bend at C on three C and N", "at": "C109", "share_percent": 28, "mixed_with": "skeletal bend at SiH₂ on N and O (27%)", "modes": 1, "harmonic_per_cm": {"r²SCAN+rVV10": 338, "rev-vdW-DF2": 327, "PBEsol": 318}, "harmonic_with_D_per_cm": 291, "normal_intensity_km_per_mol": {"r²SCAN+rVV10": 0.0, "rev-vdW-DF2": 0.0, "PBEsol": 0.1}}, {"assignment": "torsion of CH₃ on C", "at": "C108 C110 C111", "modes": 2, "harmonic_per_cm": {"r²SCAN+rVV10": 311, "rev-vdW-DF2": 285, "PBEsol": 270}, "range_per_cm": [304, 314], "harmonic_with_D_per_cm": 226, "normal_intensity_km_per_mol": {"r²SCAN+rVV10": 0.0, "rev-vdW-DF2": 0.6, "PBEsol": 0.4}}], "strongest_left_out_for_their_coupling": ["Ga–O stretch of OH on Ga and In", "antisymmetric Zn–O stretch of OH on two Zn", "In–O stretch of OH on In and Zn", "symmetric Zn–O stretch of OH on two Zn", "In–O stretch of OH on Ga and In"]}, "after_the_step": {"moving_atoms": "Ga₂SiH₅O₅", "modes_given": "17 of 39", "bands": [{"assignment": "O–H stretch of OH on two Zn", "at": "O61", "modes": 1, "harmonic_per_cm": {"r²SCAN+rVV10": 3769, "rev-vdW-DF2": 3638, "PBEsol": 3646}, "with_anharmonicity_per_cm": 3579, "harmonic_with_D_per_cm": 2745, "bond_Å": {"r²SCAN+rVV10": 0.964, "rev-vdW-DF2": 0.975, "PBEsol": 0.975}, "force_constant_eV_per_Å2": 49.0}, {"assignment": "O–H stretch of OH on Ga and In", "at": "O76", "modes": 1, "harmonic_per_cm": {"r²SCAN+rVV10": 3767, "rev-vdW-DF2": 3635, "PBEsol": 3666}, "with_anharmonicity_per_cm": 3580, "harmonic_with_D_per_cm": 2742, "bond_Å": {"r²SCAN+rVV10": 0.965, "rev-vdW-DF2": 0.976, "PBEsol": 0.975}, "force_constant_eV_per_Å2": 48.8}, {"assignment": "O–H stretch of weakly hydrogen-bonded OH on In and Zn", "at": "O100", "modes": 1, "harmonic_per_cm": {"r²SCAN+rVV10": 3719, "rev-vdW-DF2": 3532, "PBEsol": 3509}, "with_anharmonicity_per_cm": 3525, "harmonic_with_D_per_cm": 2708, "bond_Å": {"r²SCAN+rVV10": 0.967, "rev-vdW-DF2": 0.981, "PBEsol": 0.983}, "force_constant_eV_per_Å2": 47.9, "hydrogen_bond": "2.27 Å from H to O"}, {"assignment": "Si–H stretch of SiH₂ on two O", "at": "Si105", "modes": 1, "harmonic_per_cm": {"r²SCAN+rVV10": 2213, "rev-vdW-DF2": 2147, "PBEsol": 2142}, "with_anharmonicity_per_cm": 2135, "harmonic_with_D_per_cm": 1591, "normal_intensity_km_per_mol": {"r²SCAN+rVV10": 110, "rev-vdW-DF2": 96, "PBEsol": 91}, "in_plane_intensity_km_per_mol": {"PBEsol": 4.2}, "bond_Å": {"r²SCAN+rVV10": 1.483, "rev-vdW-DF2": 1.493, "PBEsol": 1.498}, "force_constant_eV_per_Å2": 16.4}, {"assignment": "Si–H stretch of SiH₂ on two O", "at": "Si105", "modes": 1, "harmonic_per_cm": {"r²SCAN+rVV10": 2112, "rev-vdW-DF2": 2043, "PBEsol": 2037}, "with_anharmonicity_per_cm": 2031, "harmonic_with_D_per_cm": 1518, "normal_intensity_km_per_mol": {"r²SCAN+rVV10": 14, "rev-vdW-DF2": 12, "PBEsol": 11}, "in_plane_intensity_km_per_mol": {"PBEsol": 360}, "bond_Å": {"r²SCAN+rVV10": 1.499, "rev-vdW-DF2": 1.51, "PBEsol": 1.515}, "force_constant_eV_per_Å2": 14.5}, {"assignment": "scissor of SiH₂ on two O", "at": "Si105", "modes": 1, "harmonic_per_cm": {"r²SCAN+rVV10": 997, "rev-vdW-DF2": 961, "PBEsol": 946}, "harmonic_with_D_per_cm": 723}, {"assignment": "antisymmetric Si–O stretch of O on Ga and Si", "at": "O66 O97", "share_percent": 56, "mixed_with": "Ga–O stretch of O on Ga and Si (23%)", "modes": 1, "harmonic_per_cm": {"r²SCAN+rVV10": 979, "rev-vdW-DF2": 940, "PBEsol": 948}, "harmonic_with_D_per_cm": 968, "normal_intensity_km_per_mol": {"r²SCAN+rVV10": 0.5, "rev-vdW-DF2": 0.0, "PBEsol": 3.1}, "bond_Å": {"r²SCAN+rVV10": 1.63, "rev-vdW-DF2": 1.646, "PBEsol": 1.641}, "force_constant_eV_per_Å2": 26.1}, {"assignment": "symmetric Si–O stretch of O on Ga and Si", "at": "O97", "share_percent": 57, "mixed_with": "Ga–O stretch of O on Ga and Si (21%)", "modes": 1, "harmonic_per_cm": {"r²SCAN+rVV10": 957, "rev-vdW-DF2": 917, "PBEsol": 927}, "harmonic_with_D_per_cm": 955, "bond_Å": {"r²SCAN+rVV10": 1.628, "rev-vdW-DF2": 1.643, "PBEsol": 1.639}, "force_constant_eV_per_Å2": 26.5}, {"assignment": "bend of OH on Ga and In", "at": "O76", "share_percent": 71, "modes": 1, "harmonic_per_cm": {"r²SCAN+rVV10": 951, "rev-vdW-DF2": 927, "PBEsol": 924}, "harmonic_with_D_per_cm": 716}, {"assignment": "wag of SiH₂ on two O", "at": "Si105", "share_percent": 54, "mixed_with": "antisymmetric Si–O stretch of O on Ga and Si (27%)", "modes": 1, "harmonic_per_cm": {"r²SCAN+rVV10": 938, "rev-vdW-DF2": 899, "PBEsol": 890}, "normal_intensity_km_per_mol": {"r²SCAN+rVV10": 0.5, "rev-vdW-DF2": 0.1, "PBEsol": 0.0}}, {"assignment": "bend of OH on In and Zn", "at": "O100", "modes": 1, "harmonic_per_cm": {"r²SCAN+rVV10": 839, "rev-vdW-DF2": 857, "PBEsol": 868}, "harmonic_with_D_per_cm": 624, "normal_intensity_km_per_mol": {"r²SCAN+rVV10": 1.0, "rev-vdW-DF2": 0.5, "PBEsol": 0.4}}, {"assignment": "bend of OH on two Zn", "at": "O61", "share_percent": 52, "mixed_with": "twist of SiH₂ on two O (31%)", "modes": 1, "harmonic_per_cm": {"r²SCAN+rVV10": 762, "rev-vdW-DF2": 759, "PBEsol": 750}}, {"assignment": "twist of SiH₂ on two O", "at": "Si105", "share_percent": 54, "mixed_with": "bend of OH on two Zn (33%)", "modes": 1, "harmonic_per_cm": {"r²SCAN+rVV10": 743, "rev-vdW-DF2": 713, "PBEsol": 699}, "harmonic_with_D_per_cm": 547}, {"assignment": "rock of SiH₂ on two O", "at": "Si105", "share_percent": 45, "mixed_with": "skeletal bend at SiH₂ on two O (30%)", "modes": 1, "harmonic_per_cm": {"r²SCAN+rVV10": 690, "rev-vdW-DF2": 665, "PBEsol": 661}}, {"assignment": "Ga–O stretch of O on Ga and Si", "at": "O66 O97", "share_percent": 60, "mixed_with": "Si–O stretch of O on Ga and Si (17%)", "modes": 2, "harmonic_per_cm": {"r²SCAN+rVV10": 543, "rev-vdW-DF2": 520, "PBEsol": 529}, "range_per_cm": [535, 562], "by_field_per_cm": {"normal": 561, "in_plane": 542}, "bond_Å": {"r²SCAN+rVV10": 1.801, "rev-vdW-DF2": 1.811, "PBEsol": 1.8}, "force_constant_eV_per_Å2": 17.3}, {"assignment": "bend of OH on In and Zn", "at": "O100", "share_percent": 36, "mixed_with": "Ga–O stretch of O on Ga and Si (26%)", "coupling_percent": 6, "modes": 1, "harmonic_per_cm": {"r²SCAN+rVV10": 536, "rev-vdW-DF2": 591}}], "strongest_left_out_for_their_coupling": ["In–O stretch of OH on Ga and In", "Ga–O stretch of OH on Ga and In", "symmetric Zn–O stretch of OH on two Zn", "In–O stretch of OH on In and Zn", "antisymmetric Zn–O stretch of OH on two Zn", "bend of OH on two Zn"]}, "difference_spectrum": {"about": "r²SCAN+rVV10's harmonic spectrum of the moving groups alone, after the step less before, for a field along the normal, with Gaussian lines 20 cm⁻¹ wide at half height. A band that only shifts makes a loss beside a gain, though one of the two can be too low or too weak to be listed. Gases aren't included. Nor are any groups that were held, whose intensities can change by as much or more, as an adsorbate screens or turns them.", "peaks": [{"per_cm": 3817, "mostly": "O–H stretch of weakly hydrogen-bonded OH on Ga"}, {"per_cm": 3769, "mostly": "O–H stretch of OH on two Zn"}, {"per_cm": 3670, "mostly": "O–H stretch of hydrogen-bonded OH on two Zn"}, {"per_cm": 3323, "loss": 82, "mostly": "N–H stretch of hydrogen-bonded NH on C and Si"}, {"per_cm": 3205, "mostly": "O–H stretch of hydrogen-bonded OH on Ga and In"}, {"per_cm": 3064, "mostly": "antisymmetric C–H stretch of CH₃ on C"}, {"per_cm": 2243, "loss": 31, "mostly": "Si–H stretch of SiH₂ on N and O"}, {"per_cm": 2213, "mostly": "Si–H stretch of SiH₂ on two O"}, {"per_cm": 2156, "loss": 34, "mostly": "Si–H stretch of SiH₂ on N and O"}, {"per_cm": 2112, "mostly": "Si–H stretch of SiH₂ on two O"}, {"per_cm": 1382, "loss": 10, "mostly": "umbrella of CH₃ on C"}, {"per_cm": 1240, "mostly": "C–C stretch of CH₃ on C"}], "held_groups": "By PBEsol's forces in fields of ±0.1 V/Å, and with each bond as a local mode, the held bonds' stretches' summed normal intensity goes from 32 to 53 km/mol for 3 O–H."}, "run_times": ["r²SCAN+rVV10 relaxation in VASP, after a rough warm-up in PBEsol, 2 runs (106 to 122 atoms): 3,711 to 4,563 s each on 32 vCPUs (AMD EPYC, Intel Xeon).", "r²SCAN+rVV10 force constants and dipole derivatives by finite differences in VASP, after a rough warm-up in PBEsol, 16 runs (106 to 122 atoms): 2,688 to 11,403 s each on 32 vCPUs (AMD EPYC, Intel Xeon).", "rev-vdW-DF2 relaxation in VASP, after a rough warm-up in PBEsol, 2 runs (106 to 122 atoms): 3,497 to 4,022 s each on 16 vCPUs (AMD EPYC).", "rev-vdW-DF2 force constants and dipole derivatives by finite differences in VASP, after a rough warm-up in PBEsol, 12 runs (106 to 122 atoms): 2,003 to 11,925 s each on 16 vCPUs (AMD EPYC, Intel Xeon).", "PBEsol relaxation in VASP, after a rough warm-up in PBEsol, 2 runs (106 to 122 atoms): 1,831 to 4,297 s each on 16 vCPUs (AMD EPYC, Intel Xeon).", "PBEsol force constants and dipole derivatives by finite differences in VASP, after a rough warm-up in PBEsol, 12 runs (106 to 122 atoms): 962 to 7,666 s each on 16 vCPUs (AMD EPYC, Intel Xeon).", "PBEsol Born charges by perturbation theory in VASP, after a rough warm-up in PBEsol, 2 runs (106 to 122 atoms): 5,574 to 10,615 s each on 16 vCPUs (AMD EPYC).", "PBEsol forces in two fields along the normal in VASP, after a rough warm-up in PBEsol, 2 runs (106 to 122 atoms): 795 to 992 s each on 16 vCPUs (AMD EPYC)."]}